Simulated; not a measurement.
{"material": "amorphous SiO₂/largely crystalline HfO₂ with an oxide layer of 75% Tc and 25% Te", "family": "dipole layers between amorphous silica and largely crystalline hafnia", "design": {"dopant": "Te", "codopant": "Tc", "share": 75}, "added_cations_1e14_per_cm2": {"Tc": 5.44, "Te": 1.81}, "method": "Learned potentials made this structure. NEP89 quenched the two films, and PET-MAD relaxed them, and then, with every mass set to 25 u, melted the middle of the stack at 5000 K, held it at 3200 K for 4.5 ps, cooled it to 1400 K in 9 ps and then to 100 K, and relaxed it. r²SCAN at 500 eV (PAW, Γ point, dipole correction) then relaxed it for up to 12 steps, towards 0.12 eV/Å. Atoms tagged 0 stayed where the potentials put them, and those tagged 2 moved as one body. The undoped stacks' and crystalline oxides' values were calculated beforehand in the DFT code, with the same PAW files. A threshold shift is the vacuum step of a blank, which is the same stack with a layer of HfO₂, less this stack's. In trials with Tc alone, no chain of bonds joined the silica to the hafnia in 8 of 11 cells. The shift of such a cell is that of two separate faces with the oxide between them, and not of a bonded gate stack.", "check_against_measurements": "This method missed its check: for six elements, differences between mean shifts were 0.32 V off, where 0.25 was allowed and predicting no change gives 0.44. That supports a large change's direction, and not its size. The other quantities are unchecked. No measured shift was compared for Tc. No measured shift was compared for Te.", "limits": "There is no silicon channel, gate metal or fixed charge, and the layer was put at the interface by hand. The potentials have no explicit long-range electrostatics. PET-MAD's energies favour large dipoles more than r²SCAN's do, so it probably exaggerates differences between layers. The slab's free faces can set its gap. The melt's height is fixed by an assumed volume for each oxide, which the added thickness mostly repeats.", "note": "This is one small glass. Its step scatters from glass to glass by 0.6 to 1.2 V, depending on the layer, so only the mean of many is a prediction. A state's shares are as the DFT code divides it among the atoms, and another division would give other shares.", "zero_of_the_shifts": "The blank only adds HfO₂ to HfO₂, which should shift nothing, yet its vacuum step lies 0.26 ± 0.05 V from that of the stack with no layer, for an unknown cause. So the zero of these shifts is unsure by about that much, and those from the blank were mostly more negative than the measured ones.", "r2SCAN": {"vacuum_step_hafnia_less_silica_eV": -1.153, "slab_gap_eV": 1.003, "highest_filled_state_shares": {"Si": 0.06, "O": 0.94, "Hf": 0.0, "Tc": 0.01, "Te": 0.0}, "lowest_empty_state_shares": {"Si": 0.0, "O": 0.49, "Hf": 0.03, "Tc": 0.48, "Te": 0.0}, "threshold_shift_V": -1.249, "largest_force_left_eV_per_angstrom": 0.573, "dopants": {"Tc": {"effective_coordination_number": 3.9, "oxygen_bond_angstrom": 1.72, "share_of_its_oxygens_on_Si": 0.04, "share_of_its_oxygens_on_Hf": 0.36}, "Te": {"effective_coordination_number": 3.05, "oxygen_bond_angstrom": 1.894, "share_of_its_oxygens_on_Si": 1.0, "share_of_its_oxygens_on_Hf": 0.0}}, "Si_O_Si_bridges": 44, "oxygens_on_one_Si": 8, "O_O_bonds": 0}, "structure_from_the_learned_potentials": {"cell_angstrom": [10.5, 10.5, 32.0], "elements": "Si O O O O O Si Si Si O O Si O O O O Si O Si O O Si Si O O O Si O O Si O O Si Si O Si O Si O O Si Si Si O O O O O Si O O O O O O O O O Si O O O Si O Si O Si O O O Si O Hf Hf Hf O O O O O O O O O O O O Hf Hf Hf O O Hf Hf Hf O Hf Hf O Hf Hf O O O O O Hf O O O Hf Hf O Hf O O O Hf O Hf O O O O O O O O Hf O O O O O O Hf Hf Hf O Hf O O O O O O O O O O O O O O O Tc Tc O O O O O O O Tc O Te Tc O Tc O O Tc Te O O O", "tags": "111000101110100101011000000101000111100011001001010100101011011010010101222211222112211111121122212121211122111121112212211112222212212122211122111111111111111111111111111111111", "positions_angstrom": [[8.007, 5.844, 11.397], [8.867, 5.494, 10.02], [7.145, 1.612, 10.116], [1.648, 9.165, 5.724], [3.771, 7.743, 5.346], [7.476, 1.032, 5.987], [3.669, 0.86, 11.26], [8.667, 5.42, 8.4], [0.058, 1.573, 11.681], [0.43, 8.782, 12.352], [6.208, 5.524, 14.665], [5.131, 8.196, 6.133], [9.247, 6.327, 12.52], [7.151, 5.95, 8.281], [3.136, 3.356, 7.29], [8.086, 3.534, 14.919], [9.757, 3.975, 6.378], [7.164, 4.708, 12.016], [4.71, 3.02, 7.262], [4.102, 1.081, 12.813], [1.846, 4.271, 9.484], [0.182, 9.459, 6.34], [2.316, 7.725, 6.043], [6.136, 0.165, 8.01], [9.752, 8.157, 6.003], [8.655, 4.036, 7.567], [6.038, 0.501, 6.45], [1.254, 6.502, 11.318], [9.465, 2.635, 5.573], [2.164, 3.57, 10.915], [4.958, 1.707, 6.324], [1.26, 6.576, 5.624], [10.224, 6.617, 6.188], [2.902, 6.33, 11.301], [10.338, 1.518, 15.473], [5.391, 1.342, 13.745], [10.022, 6.652, 19.075], [5.891, 5.716, 7.292], [1.317, 1.88, 8.591], [0.708, 3.971, 7.095], [5.826, 1.287, 9.228], [7.607, 1.059, 11.571], [0.189, 0.71, 8.75], [9.818, 6.382, 7.76], [5.221, 8.893, 12.261], [0.458, 9.828, 7.916], [9.933, 0.17, 5.624], [6.648, 1.468, 12.787], [9.016, 1.282, 6.341], [2.752, 9.262, 13.586], [6.062, 6.858, 6.118], [0.032, 0.606, 10.345], [9.345, 1.273, 7.961], [4.539, 5.926, 8.183], [3.46, 6.97, 12.672], [2.402, 7.455, 7.653], [7.247, 7.338, 11.32], [9.585, 5.311, 5.45], [1.654, 9.868, 12.541], [3.068, 2.262, 10.78], [4.741, 8.423, 7.704], [3.477, 7.199, 10.06], [6.857, 8.646, 12.158], [5.104, 2.772, 8.806], [4.067, 8.334, 13.27], [5.697, 9.625, 5.627], [1.774, 3.389, 8.16], [0.754, 3.047, 11.554], [5.662, 4.224, 6.692], [9.01, 1.708, 12.027], [3.788, 7.325, 8.46], [4.824, 0.483, 10.22], [4.412, 4.562, 26.214], [7.912, 9.815, 26.232], [6.162, 1.898, 25.117], [7.912, 0.783, 24.84], [2.534, 7.366, 22.969], [6.243, 7.675, 18.825], [6.164, 8.52, 26.601], [4.413, 3.309, 24.629], [7.916, 8.564, 24.646], [9.626, 7.43, 22.932], [7.851, 7.575, 20.976], [6.16, 5.71, 26.646], [6.159, 0.464, 26.653], [4.503, 6.088, 16.965], [6.172, 9.985, 22.874], [9.642, 6.135, 21.342], [2.514, 6.289, 21.207], [4.5, 8.748, 22.476], [4.724, 2.038, 20.942], [4.412, 0.782, 24.832], [7.958, 8.842, 22.595], [0.956, 3.492, 22.42], [4.412, 9.816, 26.229], [0.912, 0.783, 24.832], [0.912, 4.564, 26.219], [7.897, 3.616, 22.505], [4.415, 8.562, 24.645], [6.265, 6.18, 21.198], [7.911, 4.562, 26.217], [4.405, 7.16, 21.124], [2.662, 0.466, 26.65], [9.646, 4.676, 22.783], [5.982, 4.616, 22.414], [6.228, 2.153, 23.044], [2.664, 7.152, 25.126], [9.659, 3.27, 26.592], [0.549, 2.332, 20.922], [8.133, 10.437, 15.971], [4.344, 3.179, 22.504], [1.035, 8.99, 22.507], [9.665, 8.522, 26.602], [6.261, 0.938, 21.401], [2.828, 9.804, 22.311], [0.034, 9.26, 15.242], [7.913, 6.038, 24.834], [9.662, 1.901, 25.121], [0.902, 7.664, 20.904], [9.664, 7.153, 25.127], [2.664, 5.711, 26.647], [4.551, 9.221, 17.039], [1.947, 8.703, 18.167], [9.7, 10.012, 22.792], [2.599, 2.252, 23.034], [2.664, 3.271, 26.584], [0.908, 3.31, 24.635], [9.663, 0.466, 26.654], [2.662, 1.899, 25.115], [7.912, 3.31, 24.632], [2.99, 4.6, 22.109], [9.662, 5.711, 26.647], [0.914, 6.035, 24.833], [8.663, 8.827, 18.783], [0.913, 8.561, 24.645], [9.647, 1.037, 21.356], [0.912, 9.817, 26.228], [6.163, 7.153, 25.125], [6.161, 3.268, 26.586], [0.192, 8.763, 19.172], [0.838, 5.1, 21.05], [9.468, 4.065, 17.915], [4.414, 6.035, 24.828], [2.662, 8.523, 26.599], [6.246, 7.386, 22.96], [5.257, 2.732, 14.564], [7.586, 9.929, 11.493], [7.903, 2.174, 21.053], [5.556, 9.528, 20.561], [8.328, 6.322, 16.785], [7.958, 10.173, 20.852], [3.065, 4.738, 11.588], [2.573, 10.157, 11.217], [0.521, 5.865, 16.504], [7.992, 5.037, 20.934], [6.985, 9.114, 19.351], [4.165, 5.146, 18.313], [3.652, 3.618, 17.853], [0.413, 10.068, 20.59], [5.557, 0.125, 14.836], [6.283, 3.98, 16.906], [6.6, 10.386, 18.314], [5.428, 5.101, 19.551], [9.628, 2.182, 23.028], [9.86, 0.052, 16.112], [10.375, 10.409, 17.806], [0.408, 6.966, 12.959], [9.703, 5.686, 17.547], [4.779, 8.013, 14.685], [6.499, 3.972, 15.224], [3.477, 0.504, 18.84], [2.831, 5.941, 19.151], [3.104, 9.97, 17.582], [6.309, 8.954, 15.365], [2.448, 0.368, 16.321], [0.891, 0.762, 12.833], [7.33, 8.615, 13.759]]}, "structure_after_r2SCAN": {"cell_angstrom": [10.5, 10.5, 32.0], "elements": "Si O O O O O Si Si Si O O Si O O O O Si O Si O O Si Si O O O Si O O Si O O Si Si O Si O Si O O Si Si Si O O O O O Si O O O O O O O O O Si O O O Si O Si O Si O O O Si O Hf Hf Hf O O O O O O O O O O O O Hf Hf Hf O O Hf Hf Hf O Hf Hf O Hf Hf O O O O O Hf O O O Hf Hf O Hf O O O Hf O Hf O O O O O O O O Hf O O O O O O Hf Hf Hf O Hf O O O O O O O O O O O O O O O Tc Tc O O O O O O O Tc O Te Tc O Tc O O Tc Te O O O", "tags": "111000101110100101011000000101000111100011001001010100101011011010010101222211222112211111121122212121211122111121112212211112222212212122211122111111111111111111111111111111111", "positions_angstrom": [[8.027, 5.84, 11.445], [8.834, 5.487, 10.029], [7.225, 1.628, 10.027], [1.648, 9.165, 5.724], [3.771, 7.743, 5.346], [7.476, 1.032, 5.987], [3.687, 0.909, 11.217], [8.667, 5.42, 8.4], [0.082, 1.612, 11.661], [0.412, 8.819, 12.162], [6.328, 5.989, 14.365], [5.131, 8.196, 6.133], [9.323, 6.345, 12.492], [7.151, 5.95, 8.281], [3.136, 3.356, 7.29], [8.259, 3.982, 14.571], [9.757, 3.975, 6.378], [7.209, 4.702, 12.099], [4.71, 3.02, 7.262], [4.077, 1.157, 12.775], [1.846, 4.298, 9.467], [0.182, 9.459, 6.34], [2.316, 7.725, 6.043], [6.136, 0.165, 8.01], [9.752, 8.157, 6.003], [8.655, 4.036, 7.567], [6.038, 0.501, 6.45], [1.36, 6.508, 11.435], [9.465, 2.635, 5.573], [2.192, 3.598, 10.89], [4.958, 1.707, 6.324], [1.26, 6.576, 5.624], [10.224, 6.617, 6.188], [3.003, 6.334, 11.352], [10.385, 1.811, 15.144], [5.405, 1.556, 13.618], [10.042, 7.831, 19.325], [5.891, 5.716, 7.292], [1.317, 1.88, 8.591], [0.708, 3.971, 7.095], [5.862, 1.305, 9.214], [7.66, 1.061, 11.485], [0.189, 0.71, 8.75], [9.818, 6.382, 7.76], [5.248, 8.947, 12.218], [0.458, 9.828, 7.916], [9.933, 0.17, 5.624], [6.637, 1.458, 12.631], [9.016, 1.282, 6.341], [2.704, 9.2, 13.429], [6.062, 6.858, 6.118], [0.031, 0.624, 10.339], [9.345, 1.273, 7.961], [4.539, 5.926, 8.183], [3.652, 6.931, 12.703], [2.402, 7.455, 7.653], [7.274, 7.341, 11.408], [9.585, 5.311, 5.45], [1.649, 9.883, 12.401], [3.079, 2.29, 10.69], [4.741, 8.423, 7.704], [3.498, 7.202, 10.07], [6.886, 8.709, 12.148], [5.104, 2.772, 8.806], [4.111, 8.382, 13.239], [5.697, 9.625, 5.627], [1.774, 3.389, 8.16], [0.783, 3.081, 11.536], [5.662, 4.224, 6.692], [9.034, 1.725, 12.018], [3.788, 7.325, 8.46], [4.891, 0.524, 10.242], [4.455, 5.863, 26.485], [7.955, 11.116, 26.504], [6.204, 3.199, 25.389], [7.955, 2.084, 25.111], [2.572, 8.637, 23.232], [6.372, 8.69, 19.399], [6.206, 9.821, 26.873], [4.456, 4.61, 24.901], [7.958, 9.865, 24.918], [9.723, 8.735, 23.246], [7.978, 8.842, 21.351], [6.202, 7.01, 26.918], [6.201, 1.764, 26.925], [4.816, 6.855, 17.292], [6.194, 11.27, 23.117], [9.687, 7.4, 21.675], [2.565, 7.56, 21.462], [4.521, 10.017, 22.748], [4.745, 3.316, 21.21], [4.455, 2.083, 25.103], [8.002, 10.152, 22.88], [1.0, 4.75, 22.69], [4.454, 11.117, 26.5], [0.954, 2.084, 25.104], [0.954, 5.864, 26.491], [7.921, 4.892, 22.769], [4.457, 9.863, 24.917], [6.332, 7.49, 21.464], [7.953, 5.863, 26.489], [4.445, 8.435, 21.398], [2.704, 1.767, 26.921], [9.671, 5.953, 23.089], [6.03, 5.907, 22.688], [6.27, 3.432, 23.304], [2.706, 8.453, 25.398], [9.701, 4.571, 26.864], [0.594, 3.608, 21.17], [8.238, 10.699, 15.763], [4.398, 4.476, 22.772], [1.059, 10.244, 22.795], [9.708, 9.823, 26.874], [6.278, 2.219, 21.646], [2.843, 11.07, 22.568], [0.106, 9.55, 14.913], [7.955, 7.338, 25.105], [9.704, 3.202, 25.393], [0.925, 8.918, 21.182], [9.706, 8.454, 25.399], [2.706, 7.012, 26.918], [4.624, 9.722, 17.177], [2.225, 9.905, 18.729], [9.75, 11.302, 23.005], [2.645, 3.554, 23.307], [2.706, 4.572, 26.856], [0.95, 4.611, 24.907], [9.706, 1.766, 26.925], [2.705, 3.2, 25.387], [7.954, 4.611, 24.904], [3.061, 5.893, 22.357], [9.704, 7.012, 26.919], [0.956, 7.336, 25.105], [8.733, 10.08, 19.159], [0.955, 9.862, 24.917], [9.685, 2.325, 21.572], [0.955, 11.118, 26.5], [6.205, 8.454, 25.397], [6.203, 4.569, 26.858], [0.283, 9.922, 19.422], [0.884, 6.373, 21.362], [9.239, 5.255, 18.333], [4.456, 7.336, 25.1], [2.705, 9.824, 26.871], [6.277, 8.683, 23.226], [5.362, 3.076, 14.178], [7.642, 9.931, 11.394], [7.933, 3.448, 21.314], [5.578, 10.814, 20.759], [8.357, 7.527, 17.016], [7.943, 11.451, 21.063], [3.133, 4.73, 11.564], [2.597, 10.202, 11.113], [0.492, 6.785, 16.84], [8.041, 6.314, 21.219], [7.022, 10.277, 19.632], [4.237, 6.167, 18.708], [3.709, 4.619, 18.376], [0.374, 11.346, 20.701], [5.586, 0.45, 14.821], [6.348, 4.266, 16.399], [6.58, 11.23, 18.33], [5.464, 6.148, 19.958], [9.679, 3.455, 23.279], [9.956, 0.339, 15.806], [10.532, 10.745, 17.474], [0.418, 7.088, 12.959], [9.646, 6.813, 17.86], [4.751, 8.327, 14.722], [6.636, 4.371, 14.742], [3.971, 1.632, 18.421], [2.912, 7.12, 19.393], [3.351, 10.784, 17.625], [6.302, 9.261, 15.332], [2.549, 0.796, 16.228], [0.941, 0.783, 12.77], [7.319, 8.832, 13.755]]}, "run_times": ["melt and quench of 2 cells with the learned potential PET-MAD, 64 runs (177 atoms): 2,347 to 5,969 s each on 4 vCPUs (AMD EPYC, Intel Xeon).", "r²SCAN relaxation, 125 runs (177 atoms): 145 to 1,381 s each on 16 vCPUs (AMD EPYC, Intel Xeon).", "HSE06 single point, 3 runs (177 atoms): 746 to 1,164 s each on 16 vCPUs (AMD EPYC)."]}